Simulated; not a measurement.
{"material": "amorphous SiO₂/largely crystalline HfO₂ with an oxide layer of 50% Al and 50% Mg", "family": "dipole layers between amorphous silica and largely crystalline hafnia", "design": {"dopant": "Al", "codopant": "Mg", "share": 50}, "added_cations_1e14_per_cm2": {"Al": 3.63, "Mg": 3.63}, "method": "Learned potentials made this structure. NEP89 quenched the two films, and PET-MAD relaxed them, and then, with every mass set to 25 u, melted the middle of the stack at 5000 K, held it at 3200 K for 4.5 ps, cooled it to 1400 K in 9 ps and then to 100 K, and relaxed it. r²SCAN at 500 eV (PAW, Γ point, dipole correction) then relaxed it for up to 12 steps, towards 0.12 eV/Å. Atoms tagged 0 stayed where the potentials put them, and those tagged 2 moved as one body. The undoped stacks' and crystalline oxides' values were calculated beforehand in the DFT code, with the same PAW files. A threshold shift is the vacuum step of a blank, which is the same stack with a layer of HfO₂, less this stack's.", "check_against_measurements": "This method missed its check: for six elements, differences between mean shifts were 0.32 V off, where 0.25 was allowed and predicting no change gives 0.44. That supports a large change's direction, and not its size. The other quantities are unchecked. Measured with Al alone, in other stacks: +40 mV for each 10¹⁴/cm² (Suarez-Segovia et al., IEEE Electron Device Letters), and +0.12 V for 0.56 nm of its oxide (Zheng et al., IEEE Transactions on Electron Devices, 2022).", "limits": "There is no silicon channel, gate metal or fixed charge, and the layer was put at the interface by hand. The potentials have no explicit long-range electrostatics. PET-MAD's energies favour large dipoles more than r²SCAN's do, so it probably exaggerates differences between layers. The slab's free faces can set its gap. The melt's height is fixed by an assumed volume for each oxide, which the added thickness mostly repeats.", "note": "This is one small glass. Its step scatters from glass to glass by 0.6 to 1.2 V, depending on the layer, so only the mean of many is a prediction. A state's shares are as the DFT code divides it among the atoms, and another division would give other shares.", "zero_of_the_shifts": "The blank only adds HfO₂ to HfO₂, which should shift nothing, yet its vacuum step lies 0.26 ± 0.05 V from that of the stack with no layer, for an unknown cause. So the zero of these shifts is unsure by about that much, and those from the blank were mostly more negative than the measured ones.", "threshold_shift_of_all_cells_V": {"mean": -0.264, "standard_error": 0.083, "cells": 128, "mean_from_the_stack_with_no_layer": 0.0}, "r2SCAN": {"vacuum_step_hafnia_less_silica_eV": -2.084, "slab_gap_eV": 4.358, "highest_filled_state_shares": {"Si": 0.03, "O": 0.95, "Hf": 0.0, "Mg": 0.01, "Al": 0.01}, "lowest_empty_state_shares": {"Si": 0.0, "O": 0.45, "Hf": 0.53, "Mg": 0.0, "Al": 0.01}, "threshold_shift_V": 0.576, "largest_force_left_eV_per_angstrom": 0.148, "dopants": {"Al": {"effective_coordination_number": 4.05, "oxygen_bond_angstrom": 1.788, "share_of_its_oxygens_on_Si": 0.47, "share_of_its_oxygens_on_Hf": 0.53}, "Mg": {"effective_coordination_number": 4.2, "oxygen_bond_angstrom": 2.007, "share_of_its_oxygens_on_Si": 0.31, "share_of_its_oxygens_on_Hf": 0.69}}, "Si_O_Si_bridges": 41, "oxygens_on_one_Si": 14, "O_O_bonds": 0}, "structure_from_the_learned_potentials": {"cell_angstrom": [10.5, 10.5, 28.0], "elements": "Si O O O O O O Si O Si O O Si O Si Si O O O O O O O Si O Si Si Si O Si O O Si O Si O O O Si Si O O O O O O Si Si O O O O O O Si Si O O O O O Si Si O O O O Si O Si O Si O Hf Hf O Hf Hf Hf O O Hf Hf O O Hf Hf O Hf O O O O O O O Hf O Hf Hf O O O Hf O O O O O O Hf O O Hf O O O Hf O O O Hf O O O Hf O Hf O O O O O O O Hf Hf O Hf Hf O O O O Mg Al O O O Al O O O Al Mg O O Mg Mg O Al O", "tags": "000101010101000101100110101010011100000101101001111000110010110010111110122221212221221211212122211112212211221111111222222112211121212112212111111111111111111111", "positions_angstrom": [[4.192, 7.309, 6.166], [10.113, 2.678, 6.842], [5.676, 0.878, 5.044], [4.3, 4.8, 12.154], [7.445, 2.252, 6.55], [3.903, 7.478, 11.985], [2.158, 2.069, 6.321], [3.885, 8.895, 11.154], [2.629, 6.923, 5.939], [7.567, 4.022, 11.111], [1.363, 6.406, 8.267], [2.37, 5.863, 10.655], [7.486, 5.762, 8.501], [6.693, 7.176, 8.387], [5.198, 10.013, 5.863], [8.917, 0.191, 9.654], [8.448, 8.192, 6.3], [7.694, 5.098, 9.921], [6.133, 5.069, 14.755], [10.499, 6.681, 5.899], [5.989, 3.708, 5.176], [3.529, 2.676, 10.508], [0.321, 7.519, 10.37], [3.377, 1.341, 7.116], [0.711, 4.56, 15.766], [1.363, 6.176, 6.639], [0.385, 8.604, 13.932], [5.959, 2.256, 5.926], [2.419, 9.15, 10.472], [1.162, 3.162, 7.002], [6.44, 9.789, 6.884], [8.008, 3.202, 14.384], [1.024, 6.147, 9.832], [8.288, 0.328, 11.128], [8.837, 1.728, 7.147], [5.156, 6.067, 5.807], [8.263, 9.516, 8.703], [6.666, 4.734, 7.546], [5.213, 7.354, 9.004], [0.051, 3.562, 11.17], [4.788, 8.552, 5.26], [0.671, 9.9, 14.965], [4.839, 6.071, 9.903], [4.737, 2.256, 7.026], [4.176, 10.124, 12.164], [1.644, 3.34, 8.558], [6.424, 5.077, 5.952], [3.988, 0.653, 13.422], [7.41, 0.488, 13.972], [2.374, 0.911, 13.659], [0.429, 3.968, 12.725], [8.926, 6.031, 7.817], [8.643, 1.626, 8.754], [3.774, 10.405, 6.532], [0.911, 0.901, 14.323], [7.466, 4.745, 14.01], [4.245, 7.67, 7.764], [7.83, 5.786, 5.452], [5.008, 8.674, 9.986], [1.404, 4.589, 6.316], [0.964, 2.3, 10.673], [0.834, 9.003, 10.78], [8.938, 6.659, 6.307], [8.978, 0.225, 6.534], [4.709, 2.107, 13.122], [2.813, 1.052, 8.614], [8.96, 3.142, 11.268], [2.28, 2.282, 9.631], [10.464, 10.138, 9.991], [3.867, 6.01, 11.238], [4.796, 0.172, 14.719], [8.029, 9.513, 7.092], [5.976, 2.414, 16.626], [9.496, 1.508, 22.529], [4.248, 9.341, 21.428], [0.749, 7.902, 22.953], [5.997, 1.506, 22.53], [10.077, 3.602, 14.41], [9.496, 6.757, 22.528], [6.466, 10.057, 17.044], [2.498, 8.224, 21.136], [7.746, 9.344, 21.431], [2.497, 6.754, 22.525], [4.286, 9.655, 19.239], [0.744, 5.461, 22.895], [0.747, 4.09, 21.427], [2.04, 6.17, 16.035], [7.742, 5.464, 22.902], [0.992, 3.099, 17.374], [0.648, 9.515, 19.228], [7.748, 2.656, 22.955], [9.329, 8.283, 14.006], [5.997, 2.976, 21.14], [9.383, 9.977, 17.331], [7.748, 7.905, 22.956], [4.246, 7.902, 22.954], [7.745, 4.094, 21.43], [3.821, 6.752, 18.99], [9.445, 0.775, 18.841], [6.026, 0.377, 18.802], [7.807, 6.943, 19.011], [2.497, 2.974, 21.134], [4.245, 2.653, 22.954], [7.689, 8.479, 17.599], [7.742, 0.214, 22.904], [9.485, 0.255, 20.944], [7.57, 1.717, 18.908], [7.173, 7.83, 15.535], [0.749, 2.652, 22.953], [2.492, 0.25, 20.943], [2.661, 0.529, 18.772], [3.78, 6.988, 16.015], [2.734, 4.604, 17.334], [4.362, 3.232, 17.623], [0.7, 2.099, 15.415], [7.862, 4.342, 19.33], [8.812, 4.849, 17.074], [0.747, 9.34, 21.427], [9.496, 8.228, 21.14], [5.992, 0.253, 20.944], [0.744, 0.211, 22.897], [4.247, 4.091, 21.427], [2.494, 5.5, 20.942], [7.71, 9.648, 19.329], [5.819, 7.608, 17.682], [5.997, 6.754, 22.529], [5.991, 5.503, 20.942], [9.329, 5.701, 18.718], [9.494, 2.411, 17.459], [0.862, 1.6, 18.899], [4.247, 0.211, 22.899], [0.817, 4.556, 19.079], [5.998, 8.227, 21.14], [2.45, 9.654, 17.301], [9.484, 5.504, 20.943], [5.72, 6.077, 18.981], [7.624, 3.321, 17.565], [9.496, 2.978, 21.14], [2.497, 1.505, 22.527], [0.603, 8.857, 17.353], [4.246, 5.46, 22.898], [1.366, 6.957, 17.738], [4.452, 1.681, 18.923], [4.165, 4.313, 19.368], [6.17, 1.91, 14.619], [4.697, 3.167, 11.672], [2.707, 2.042, 17.237], [0.086, 4.876, 10.215], [1.168, 7.423, 14.728], [2.602, 5.445, 19.053], [5.878, 4.786, 17.488], [0.741, 9.102, 12.438], [7.456, 4.971, 12.425], [8.772, 7.147, 15.188], [3.92, 8.262, 17.714], [10.134, 1.316, 13.36], [6.329, 3.039, 11.059], [6.438, 9.674, 15.034], [5.649, 6.487, 15.902], [8.863, 5.525, 14.496], [8.562, 0.754, 12.756], [9.437, 7.447, 16.879]]}, "structure_after_r2SCAN": {"cell_angstrom": [10.5, 10.5, 28.0], "elements": "Si O O O O O O Si O Si O O Si O Si Si O O O O O O O Si O Si Si Si O Si O O Si O Si O O O Si Si O O O O O O Si Si O O O O O O Si Si O O O O O Si Si O O O O Si O Si O Si O Hf Hf O Hf Hf Hf O O Hf Hf O O Hf Hf O Hf O O O O O O O Hf O Hf Hf O O O Hf O O O O O O Hf O O Hf O O O Hf O O O Hf O O O Hf O Hf O O O O O O O Hf Hf O Hf Hf O O O O Mg Al O O O Al O O O Al Mg O O Mg Mg O Al O", "tags": "000101010101000101100110101010011100000101101001111000110010110010111110122221212221221211212122211112212211221111111222222112211121212112212111111111111111111111", "positions_angstrom": [[4.192, 7.309, 6.166], [10.113, 2.678, 6.842], [5.676, 0.878, 5.044], [4.28, 4.852, 12.124], [7.445, 2.252, 6.55], [3.828, 7.536, 11.913], [2.158, 2.069, 6.321], [3.881, 8.938, 11.048], [2.629, 6.923, 5.939], [7.509, 3.95, 11.025], [1.363, 6.406, 8.267], [2.292, 5.824, 10.677], [7.486, 5.762, 8.501], [6.693, 7.176, 8.387], [5.198, 10.013, 5.863], [8.975, 0.182, 9.582], [8.448, 8.192, 6.3], [7.719, 5.092, 9.922], [6.097, 5.568, 14.492], [10.499, 6.681, 5.899], [5.989, 3.708, 5.176], [3.458, 2.698, 10.515], [0.321, 7.554, 10.351], [3.377, 1.341, 7.116], [0.794, 4.923, 15.483], [1.363, 6.176, 6.639], [0.395, 8.924, 13.66], [5.959, 2.256, 5.926], [2.475, 9.118, 10.241], [1.162, 3.162, 7.002], [6.44, 9.789, 6.884], [7.952, 3.626, 14.735], [0.974, 6.153, 9.817], [8.417, 0.278, 11.065], [8.837, 1.728, 7.147], [5.156, 6.067, 5.807], [8.263, 9.516, 8.703], [6.666, 4.734, 7.546], [5.213, 7.354, 9.004], [0.015, 3.577, 11.117], [4.788, 8.552, 5.26], [0.68, 10.178, 14.756], [4.776, 6.077, 9.879], [4.737, 2.256, 7.026], [4.126, 10.216, 12.007], [1.644, 3.34, 8.558], [6.424, 5.077, 5.952], [3.998, 0.756, 13.265], [7.44, 1.015, 13.664], [2.405, 1.099, 13.478], [0.341, 4.124, 12.618], [8.926, 6.031, 7.817], [8.643, 1.626, 8.754], [3.774, 10.405, 6.532], [0.947, 1.195, 14.136], [7.454, 5.041, 13.96], [4.245, 7.67, 7.764], [7.83, 5.786, 5.452], [5.078, 8.677, 9.976], [1.404, 4.589, 6.316], [0.908, 2.301, 10.644], [0.893, 9.063, 10.586], [8.938, 6.659, 6.307], [8.978, 0.225, 6.534], [4.71, 2.223, 13.029], [2.813, 1.052, 8.614], [8.905, 3.017, 11.282], [2.247, 2.271, 9.616], [10.556, 10.171, 9.742], [3.8, 6.049, 11.207], [4.838, 0.232, 14.521], [8.029, 9.513, 7.092], [5.976, 2.688, 16.478], [9.579, 2.008, 22.145], [4.331, 9.842, 21.044], [0.832, 8.403, 22.568], [6.08, 2.006, 22.145], [10.065, 3.894, 14.366], [9.579, 7.258, 22.144], [6.615, 10.522, 16.64], [2.581, 8.725, 20.751], [7.829, 9.844, 21.047], [2.58, 7.254, 22.141], [4.395, 10.142, 18.83], [0.827, 5.962, 22.51], [0.83, 4.591, 21.042], [2.122, 6.56, 15.718], [7.825, 5.964, 22.517], [1.118, 3.535, 17.119], [0.75, 9.981, 18.864], [7.831, 3.157, 22.571], [9.343, 8.629, 13.683], [6.08, 3.477, 20.756], [9.486, 10.441, 16.98], [7.831, 8.406, 22.572], [4.329, 8.403, 22.57], [7.828, 4.594, 21.045], [3.92, 7.25, 18.604], [9.525, 1.251, 18.467], [6.115, 0.921, 18.359], [7.876, 7.419, 18.66], [2.58, 3.474, 20.75], [4.328, 3.154, 22.57], [7.781, 8.949, 17.256], [7.825, 0.715, 22.52], [9.568, 0.755, 20.56], [7.688, 2.211, 18.519], [7.276, 8.222, 15.212], [0.832, 3.153, 22.569], [2.576, 0.75, 20.559], [2.747, 0.966, 18.418], [3.803, 7.466, 15.671], [2.814, 5.041, 17.018], [4.429, 3.683, 17.369], [0.817, 2.405, 15.213], [7.969, 4.81, 18.935], [8.902, 5.358, 16.694], [0.83, 9.841, 21.043], [9.579, 8.729, 20.756], [6.075, 0.754, 20.56], [0.827, 0.712, 22.512], [4.33, 4.592, 21.042], [2.577, 6.0, 20.558], [7.771, 10.156, 18.949], [5.9, 8.081, 17.308], [6.08, 7.255, 22.144], [6.074, 6.003, 20.558], [9.408, 6.177, 18.353], [9.611, 2.907, 17.086], [0.945, 2.061, 18.582], [4.33, 0.712, 22.515], [0.892, 5.024, 18.747], [6.081, 8.728, 20.756], [2.519, 10.102, 16.932], [9.568, 6.004, 20.559], [5.817, 6.544, 18.597], [7.722, 3.785, 17.13], [9.58, 3.479, 20.756], [2.58, 2.005, 22.142], [0.689, 9.29, 16.996], [4.33, 5.961, 22.514], [1.445, 7.36, 17.43], [4.496, 2.168, 18.694], [4.247, 4.839, 19.019], [6.11, 2.13, 14.526], [4.67, 3.238, 11.58], [2.822, 2.474, 16.922], [-0.003, 4.871, 10.135], [1.14, 7.723, 14.443], [2.662, 5.997, 18.678], [5.973, 5.195, 17.146], [0.868, 9.379, 12.204], [7.418, 4.761, 12.397], [8.848, 7.488, 14.888], [4.018, 8.758, 17.322], [10.156, 1.59, 13.222], [6.258, 3.012, 10.869], [6.647, 10.011, 14.619], [5.676, 7.035, 15.559], [8.87, 5.879, 14.162], [8.61, 1.245, 12.438], [9.524, 7.897, 16.556]]}, "run_times": ["melt and quench of 2 cells with the learned potential PET-MAD, 64 runs (162 atoms): 2,383 to 5,736 s each on 4 vCPUs (AMD EPYC, Intel Xeon).", "r²SCAN relaxation, 128 runs (162 atoms): 90 to 1,083 s each on 16 vCPUs (AMD EPYC, Intel Xeon).", "HSE06 single point, 4 runs (162 atoms): 473 to 665 s each on 16 vCPUs (AMD EPYC, Intel Xeon)."]}